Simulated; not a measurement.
{"material": "I4₁md NbP(001) on Fm-3m ThSe(100)", "family": "joints between two conductors", "design": {"substrate": "ThSe", "film": "NbP", "fit": 1}, "method": "One abrupt interface between two stoichiometric slabs in vacuum, at 0 K, with the film strained to the substrate. Indices are on the axes of each space group's standard setting. Each crystal was relaxed beforehand in r²SCAN+rVV10 in VASP. The learned potential PET-MAD ranked its faces and endings, and with D3 chose the arrangement, and but for magnetic metals and some other magnets set the film's thinning and inner displacements and each slab's far face, which DFT holds as they are. On earlier builds of our DFT code (PAW, 480 eV, dipole correction), r²SCAN+rVV10 first relaxed up to 6 Å on each side of the interface, and the same atoms of each slab alone, for up to three pairs of endings. The reported pair is the one that then had the highest work of separation less the cost of its two cuts, which is the potential's less what the bare slabs gain in DFT. The (001) of NbP is cut with its metal outermost. Wherever its bare slab's outer plane isn't yet wholly of P, the method starts that slab again with its outer bilayer slid and turned over, so that each Nb lies over an atom of P in the next bilayer, and each P over one of Nb. The film is then joined to the substrate again. PET-MAD, with D3, tries 48 placings of the two relaxed slabs as rigid bodies, and r²SCAN+rVV10 relaxes the best. That cell ends 0.48 J/m² below the first, so it's reported, and its positions from the learned potential are that placing's. In the reported joined cell, NbP's outer plane is wholly of P. The other bare slab is the search's own, and may not be its lowest.", "check_against_measurements": {"summary": "The works were compared with published values for 30 pairs. The 6 pairs of solid elements, whose values rest on estimated surface energies, were 0.27 J/m² off (root mean square), but the 24 of a metal on a carbide, nitride or boride, mostly measured as liquid drops and then raised by 28% (the median by which the solid metals' calculated surface energies exceed their liquids' measured surface tensions), were 1.3 J/m² too high on average, and their differences hardly beat predicting none (1.15 against 1.26 J/m²). The work functions of 41 faces, nearly all of elements, were 0.31 eV off, and 0.11 eV too low on average. Works between other compounds, and the distance, are unchecked. About a fifth of the library was added after this comparison: most of its magnets, ordered alloys and semimetals, every crystal of over 24 atoms, and those with Pr, Nd or a noble gas.", "properties": {"work of separation": {"bar": "missed, with an error in a change of 1.18 J/m², against a bar of 0.45 and 1.44 for predicting no change", "least_change_taken_as_resolved": "1.45 J/m²"}, "contact potential": {"bar": "missed, with an error in a change of 0.41 eV, against a bar of 0.30 and 0.82 for predicting no change", "least_change_taken_as_resolved": "0.45 eV"}}}, "warnings": ["Nothing tests how far the two crystals would react in time, or whether this interface could be grown. Other faces, endings or oxygen contents can give very different values."], "caution": "Some of these results are doubtful; see the notes after them.", "substrate": {"formula": "ThSe", "space_group": "Fm-3m", "lattice_lengths_A": [5.926, 5.926, 5.926], "face": "(100)", "cells_in_the_ending": 1, "outer_planes_before_relaxing": "ThSe, ThSe at 3.0 Å", "on_the_relaxed_bare_face": "each element's outermost atom lies at a depth of 0.0 Å for Se and 0.6 Å for Th", "bare_work_function_eV": 2.7}, "film": {"formula": "NbP", "space_group": "I4_1md", "lattice_lengths_A": [3.334, 3.334, 11.399], "face": "(001)", "cells_in_the_ending": 1, "outer_planes_before_relaxing": "Nb, P at 0.9 Å, Nb at 2.8 Å", "on_the_relaxed_bare_face": "each element's outermost atom lies at a depth of 0.0 Å for P and 0.9 Å for Nb", "note": "The lattice lengths are the unstrained crystal's, and the bare levels the strained film's.", "bare_work_function_eV": 4.58}, "fit": "8 cells of NbP(001) on 5 of ThSe(100), with [110] along [01-3], in 87.8 Å² and 120 atoms; the film is strained by −0.6% and −0.6% in the plane and +0.7% along its normal", "values": {"work_of_separation_J_per_m2": 1.54, "shortest_distance_across_A": 2.73, "contact_potential_eV": 1.87}, "standard_errors": {}, "definitions": {"work_of_separation_J_per_m2": "The energy to part the interface into two relaxed slabs, with the film still strained.", "shortest_distance_across_A": "The shortest distance between an atom of the substrate and one of the film.", "contact_potential_eV": "The film's work function less the substrate's, on the bare faces that join."}, "search": ["the learned potential PET-MAD, with D3's dispersion, relaxed 32 placings, and has a work of separation of 2.45 J/m² for the first joined cell, against its own bare slabs", "ThSe ends, before relaxing and in one cell of its face, in ThSe, ThSe at 3.0 Å", "NbP ends, before relaxing and in one cell of its face, in Nb, P at 0.9 Å, Nb at 2.8 Å"], "other_endings": [], "bonding": "shortest distance across 2.73 Å (P–Th, the film's atom first); contacts within 1.17 times their covalent radii and 0.7 Å of both atoms' shortest: P–Th 13.7 per nm² at 2.73–3.18 Å, Nb–Th 1.1 per nm² at 2.97 Å", "structure": {"cell_A": [[4.191, 8.381, 0.0], [-8.381, 4.191, 0.0], [0.0, 0.0, 38.4]], "symbols": "Th Se Th Se Th Se Th Se Th Se Th Se Th Se Th Se Th Se Th Se Th Se Th Se Th Se Th Se Th Se Th Se Th Se Th Se Th Se Th Se P Nb P Nb P Nb P Nb P Nb P Nb P Nb P Nb P Nb P Nb P Nb P Nb P Nb P Nb P Nb P Nb P Nb P Nb P Nb P Nb P Nb P Nb P Nb P Nb P Nb P Nb P Nb P Nb P Nb P Nb P Nb P Nb P Nb P Nb P Nb P Nb P Nb P Nb P Nb P Nb", "substrate_atoms": 40, "positions_from_the_learned_potential_A": [[-2.08, 6.21, 7.6], [-4.17, 4.12, 6.99], [-4.18, 4.16, 10.09], [-2.08, 6.25, 10.45], [-2.08, 6.27, 13.45], [-4.18, 4.17, 13.06], [-4.17, 4.19, 15.95], [-2.08, 6.28, 16.59], [-2.08, 10.4, 7.6], [-4.17, 8.31, 6.99], [-4.18, 8.35, 10.09], [-2.08, 10.44, 10.45], [-2.08, 10.46, 13.45], [-4.18, 8.36, 13.06], [-4.17, 8.38, 15.95], [-2.08, 10.47, 16.59], [-6.27, 6.21, 7.6], [-4.17, 12.5, 6.99], [-4.18, 12.54, 10.09], [-6.27, 6.25, 10.45], [-6.27, 6.27, 13.45], [-4.18, 12.55, 13.06], [-8.36, 4.19, 15.95], [-6.27, 6.28, 16.59], [2.12, 6.21, 7.6], [0.02, 4.12, 6.99], [0.01, 4.16, 10.09], [2.11, 6.25, 10.45], [2.11, 6.27, 13.45], [0.01, 4.17, 13.06], [0.02, 4.19, 15.95], [2.11, 6.28, 16.59], [-2.08, 2.02, 7.6], [0.02, 8.31, 6.99], [0.01, 8.35, 10.09], [-2.08, 2.06, 10.45], [-2.08, 2.08, 13.45], [0.01, 8.36, 13.06], [0.02, 8.38, 15.95], [-2.08, 2.09, 16.59], [0.61, 9.98, 31.41], [2.71, 8.94, 30.51], [-4.11, 3.17, 28.57], [-2.01, 2.13, 27.6], [-1.49, 11.03, 25.7], [0.6, 9.98, 24.74], [-0.97, 9.46, 22.85], [1.13, 8.41, 21.95], [-2.02, 7.36, 19.24], [-4.11, 8.41, 20.12], [-1.49, 5.79, 31.41], [0.61, 4.75, 30.51], [-2.01, 7.36, 28.57], [0.08, 6.32, 27.6], [-3.59, 6.84, 25.7], [-1.49, 5.79, 24.74], [-3.07, 5.27, 22.85], [-0.97, 4.22, 21.95], [0.08, 1.08, 19.24], [3.22, 7.36, 20.12], [1.66, 6.84, 31.41], [-4.63, 9.98, 30.51], [1.13, 8.41, 28.57], [3.23, 7.37, 27.6], [-0.45, 7.89, 25.7], [1.65, 6.84, 24.74], [0.08, 6.32, 22.85], [2.17, 5.27, 21.95], [-3.07, 10.51, 19.24], [-6.21, 4.22, 20.12], [-3.58, 12.08, 31.41], [-1.48, 11.03, 30.51], [0.08, 1.08, 28.57], [-6.2, 4.22, 27.6], [2.7, 8.94, 25.7], [-3.59, 12.08, 24.74], [3.22, 7.36, 22.85], [-3.07, 10.51, 21.95], [2.17, 5.27, 19.24], [0.08, 6.32, 20.12], [-0.44, 2.65, 31.41], [-6.72, 5.79, 30.51], [-0.96, 4.22, 28.57], [1.13, 3.18, 27.6], [-2.54, 3.7, 25.7], [-0.45, 2.65, 24.74], [-2.02, 2.13, 22.85], [0.08, 1.08, 21.95], [-5.16, 6.32, 19.24], [-2.02, 2.12, 20.12], [-5.68, 7.89, 31.41], [-3.58, 6.84, 30.51], [2.18, 5.27, 28.57], [-4.11, 8.41, 27.6], [0.6, 4.75, 25.7], [-5.68, 7.89, 24.74], [1.12, 3.17, 22.85], [-5.16, 6.32, 21.95], [1.12, 8.41, 19.24], [1.12, 3.17, 20.12], [-2.54, 8.94, 31.41], [-0.44, 7.89, 30.51], [-3.06, 10.51, 28.57], [-0.96, 9.46, 27.6], [-4.64, 9.99, 25.7], [-2.54, 8.94, 24.74], [-4.11, 8.41, 22.85], [-2.02, 7.37, 21.95], [-0.97, 4.22, 19.24], [-3.07, 5.27, 20.12], [-4.63, 4.74, 31.41], [-2.53, 3.7, 30.51], [-5.16, 6.32, 28.57], [-3.06, 5.27, 27.6], [-6.73, 5.79, 25.7], [-4.64, 4.75, 24.74], [-6.21, 4.22, 22.85], [-4.11, 3.17, 21.95], [-4.11, 3.17, 19.24], [-0.97, 9.46, 20.12]], "relaxed_positions_A": [[-2.08, 6.21, 7.6], [-4.17, 4.12, 6.99], [-4.18, 4.16, 10.09], [-2.08, 6.25, 10.45], [-2.06, 6.27, 13.26], [-4.16, 4.2, 13.47], [-4.31, 4.31, 16.85], [-2.16, 6.25, 16.16], [-2.08, 10.4, 7.6], [-4.17, 8.31, 6.99], [-4.18, 8.35, 10.09], [-2.08, 10.44, 10.45], [-2.07, 10.51, 13.26], [-4.18, 8.38, 13.28], [-4.14, 8.41, 17.36], [-2.02, 10.38, 16.16], [-6.27, 6.21, 7.6], [-4.17, 12.5, 6.99], [-4.18, 12.54, 10.09], [-6.27, 6.25, 10.45], [-6.3, 6.24, 13.26], [-4.2, 12.56, 13.47], [-8.2, 4.1, 16.86], [-6.29, 6.42, 16.17], [2.12, 6.21, 7.6], [0.02, 4.12, 6.99], [0.01, 4.16, 10.09], [2.11, 6.25, 10.45], [2.08, 6.3, 13.26], [0.03, 4.17, 13.47], [0.16, 4.34, 16.9], [2.23, 6.35, 16.16], [-2.08, 2.02, 7.6], [0.02, 8.31, 6.99], [0.01, 8.35, 10.09], [-2.08, 2.06, 10.45], [-2.08, 2.1, 13.32], [-0.01, 8.4, 13.47], [-0.08, 8.25, 16.91], [-2.06, 2.11, 16.33], [0.6, 9.97, 31.48], [2.69, 8.93, 30.58], [-4.12, 3.17, 28.64], [-2.02, 2.12, 27.67], [-1.51, 11.02, 25.77], [0.59, 9.98, 24.82], [-0.99, 9.46, 22.91], [1.11, 8.41, 22.03], [-2.03, 7.41, 19.18], [-4.13, 8.4, 20.33], [-1.5, 5.78, 31.48], [0.6, 4.74, 30.58], [-2.02, 7.36, 28.64], [0.07, 6.31, 27.67], [-3.6, 6.83, 25.77], [-1.51, 5.79, 24.82], [-3.07, 5.26, 22.91], [-0.98, 4.21, 22.03], [0.07, 1.11, 19.32], [3.21, 7.33, 20.18], [1.64, 6.83, 31.48], [-4.64, 9.98, 30.58], [1.12, 8.4, 28.64], [3.21, 7.36, 27.67], [-0.46, 7.88, 25.77], [1.64, 6.83, 24.82], [0.06, 6.31, 22.91], [2.15, 5.26, 22.02], [-3.13, 10.5, 19.19], [-6.22, 4.21, 20.1], [-3.6, 12.07, 31.48], [-1.5, 11.02, 30.58], [0.07, 1.07, 28.64], [-6.22, 4.21, 27.67], [2.68, 8.93, 25.77], [-3.6, 12.07, 24.82], [3.2, 7.36, 22.91], [-3.08, 10.51, 22.02], [2.15, 5.21, 19.19], [0.06, 6.31, 20.12], [-0.45, 2.64, 31.48], [-6.74, 5.78, 30.58], [-0.98, 4.21, 28.64], [1.12, 3.17, 27.67], [-2.55, 3.69, 25.77], [-0.46, 2.64, 24.82], [-2.03, 2.12, 22.93], [0.06, 1.06, 22.02], [-5.13, 6.3, 19.18], [-2.03, 2.12, 20.24], [-5.69, 7.88, 31.48], [-3.59, 6.83, 30.58], [2.17, 5.26, 28.64], [-4.12, 8.41, 27.67], [0.59, 4.74, 25.77], [-5.7, 7.88, 24.82], [1.11, 3.15, 22.91], [-5.18, 6.3, 22.02], [1.15, 8.4, 19.34], [1.14, 3.16, 20.2], [-2.55, 8.93, 31.48], [-0.45, 7.88, 30.58], [-3.07, 10.5, 28.64], [-0.98, 9.45, 27.67], [-4.65, 9.98, 25.77], [-2.55, 8.93, 24.82], [-4.12, 8.4, 22.95], [-2.02, 7.36, 22.02], [-1.02, 4.21, 19.36], [-3.08, 5.29, 20.18], [-4.64, 4.74, 31.48], [-2.54, 3.69, 30.58], [-5.17, 6.31, 28.64], [-3.07, 5.26, 27.67], [-6.74, 5.79, 25.77], [-4.65, 4.74, 24.82], [-6.22, 4.21, 22.91], [-4.13, 3.18, 22.02], [-4.13, 3.13, 19.32], [-1.01, 9.46, 20.19]], "largest_force_eV_per_A": 0.17}, "notes_on_the_results": {"warnings": ["The joined cell has rearranged, moving an atom of Nb in NbP by 2.1 Å, and another search could end elsewhere.", "Alone, the slab of NbP has rearranged, moving an atom of Nb by 2.0 Å, much as in the joined cell. Its bare levels are that slab's, and the work is measured against it.", "The new slab is one more start, and not a search of the face's reconstructions, and the second joined cell is one more placing. A lower joined cell would have a higher work, and could have another line-up and dipole. The comparison with measurements had each search's own bare slabs and joined cell, so it doesn't test a work that is found this way."]}, "run_times": ["structure search with the learned potential PET-MAD and D3 (120 atoms): 105 s on 16 vCPUs (Intel Xeon).", "r²SCAN+rVV10 relaxation of a slab in our DFT code, 4 runs (40 to 120 atoms): 63 to 1,059 s each on 16 vCPUs (AMD EPYC, Intel Xeon).", "r²SCAN+rVV10 single point of a slab in our DFT code, 3 runs (40 to 120 atoms): 74 to 275 s each on 16 vCPUs (AMD EPYC, Intel Xeon).", "r²SCAN+rVV10 single point of a slab in our DFT code, 4 runs (80 to 120 atoms): 64 to 281 s each on 16 vCPUs (AMD EPYC, Intel Xeon).", "r²SCAN+rVV10 single point of a slab in our DFT code (40 atoms): 87 s on 8 vCPUs (AMD EPYC).", "r²SCAN+rVV10 relaxation of a slab in our DFT code (80 atoms): 182 s on 8 vCPUs (AMD EPYC).", "search of a film's placings with the learned potential PET-MAD and D3 (120 atoms): 59 s on 16 vCPUs (AMD EPYC).", "r²SCAN+rVV10 relaxation of a slab in our DFT code (120 atoms): 400 s on 16 vCPUs (AMD EPYC)."]}